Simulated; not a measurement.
{"formula": "BaLa4Co5O15", "space_group": "P-1", "property": "refractive index and optical absorption", "method": {"name": "r²SCAN+U by independent particles, moved to HSE06's gap, without excitons, local fields, phonons or spin–orbit coupling", "program": "dft", "known_error": "We have no test on magnets, and in our tests on 54 other crystals with direct gaps over 1.2 eV, it missed the refractive index measured below the gap by 3% on average."}, "notes": ["HSE06 can hold up moments and open a false gap in a compound that is really a metal, as many with one d electron or a mixed valence are.", "The onsets share the error of HSE06's gap. In our tests on 44 magnetic insulators of 3d metals, HSE06 missed the measured gap, mostly an edge of absorption, by 0.7 eV on average, and was usually too wide.", "Coordinates of k are in the reciprocal axes of the conventional cell.", "The remaining notes are on the crystal's structure and ground state.", "In our tests on oxides, the gap in r²SCAN with a U missed measured ones by 0.5 eV on average, and was about as often too wide as too narrow.", "r²SCAN+U can choose the wrong magnetic order, or give one to a crystal that really has none.", "With a U, an order of the d orbitals can distort a crystal far more than it really does."], "caution": "Some of these results are doubtful; see the notes after them.", "structure": {"cell": {"a": 5.563, "b": 9.524, "c": 12.187, "alpha": 75.04, "beta": 76.92, "gamma": 73.85}, "sites": [["Ba", "2i", 0.0095, 0.2494, 0.7495], ["La", "2i", 0.2053, 0.647, 0.9469], ["La", "2i", 0.2063, 0.1475, 0.4506], ["La", "2i", 0.3963, 0.5562, 0.6466], ["La", "2i", 0.402, 0.056, 0.1509], ["Co", "1a", 0, 0, 0], ["Co", "1g", 0, 0.5, 0.5], ["Co", "2i", 0.1966, 0.4005, 0.1999], ["Co", "2i", 0.1967, 0.8973, 0.6983], ["Co", "2i", 0.3918, 0.7977, 0.3988], ["Co", "2i", 0.4055, 0.2973, 0.9007], ["O", "2i", 0.014, 0.7415, 0.7225], ["O", "2i", 0.0426, 0.9392, 0.845], ["O", "2i", 0.0802, 0.9667, 0.3716], ["O", "2i", 0.1403, 0.4473, 0.8417], ["O", "2i", 0.1604, 0.6626, 0.4698], ["O", "2i", 0.1717, 0.443, 0.3447], ["O", "2i", 0.2309, 0.1258, 0.9445], ["O", "2i", 0.2357, 0.3362, 0.0633], ["O", "2i", 0.312, 0.8338, 0.0315], ["O", "2i", 0.322, 0.3695, 0.554], ["O", "2i", 0.3521, 0.8453, 0.552], ["O", "2i", 0.398, 0.041, 0.6592], ["O", "2i", 0.4032, 0.5352, 0.1244], ["O", "2i", 0.4588, 0.7612, 0.2529], ["O", "2i", 0.4669, 0.7606, 0.7664]], "relaxed_in": "r²SCAN+U (U = 2.3 eV on Co)", "starting_structure": "a calculated one from the Materials Project"}, "values": {"refractive_index_at_long_wavelengths": 2.72, "electronic_permittivity": 7.38, "refractive_index_at_589_nm": 3.28, "refractive_index_at_589_nm_by_polarisation": {"at 29° from a": 3.01, "at 24° from c": 3.14, "at 40° from b": 3.66}, "birefringence_at_long_wavelengths": 0.112, "birefringence_at_589_nm": 0.646, "abbe_number": null, "onset_of_direct_absorption_at_1_per_μm_eV": 1.55, "onset_above_band_gap_eV": 0.03, "onset_of_direct_absorption_at_10_per_μm_eV": 2.11, "direct_absorption_at_589_nm_per_μm": 9.8, "efficiency_of_an_ideal_solar_cell_0.5_μm_thick_by_direct_absorption_percent": 30.5}, "ground_state": {"method": "r²SCAN+U", "program": "dft", "energy_above_hull_meV_per_atom": 22, "magnetic_order": "ferrimagnetic", "kind_of_order_is_decided_in_this_method": false}, "notes_on_the_results": {"notes": ["Every transition is moved up by 0.98 eV, which makes the least direct gap 1.52 eV, as in HSE06. That is also its band gap. The calculated cell is nearly 5 copies of a smaller one, whose bands it folds together, so the least direct gap here may be an indirect gap of that smaller cell.", "The transition across r²SCAN+U's least direct gap, at the zone-boundary point k = (0.5, 0, 0.5) in this cell's folded zone, is weak: its Kane energy 2|p|²/m is 0.15 eV, as a mean over polarisations. The first transition at that point whose mean Kane energy is 1 eV or more lies 1.00 eV higher.", "Some polarisation reaches 1 per μm at 1.52 eV, and at 1.64 eV all of them do, a spread of 0.12 eV. The first polarisation lies at 22° from a and the last at 47° from c, 83° apart.", "Up to 9 eV, the mean ε₂, smoothed by 0.1 eV, has peaks of 6.4 at 2.8 eV, 6.1 at 3.9 eV and 3.5 at 7.4 eV.", "Light of 589 nm lies above the direct gap, so the index there is the real part of a complex one, which we haven't tested and which can change fast with the wavelength. The mean index doesn't rise from 656 nm to 486, where it is 3.21 and 2.95, so it has no Abbe number.", "Sunlight (AM1.5G) offers 28.4 mA/cm² above the band gap of 1.52 eV, of which a film 500 nm thick on a mirror, with no reflection at its front, absorbs 27.1. With only the radiative loss of a perfect absorber with that gap, a film's efficiency would be 30.5%. That is as uncertain as the absorption near the edge.", "The shift exceeds the gap that it corrects, so the strength of the absorption near the edge is uncertain. Where that absorption is strong, the index is uncertain too, even at long wavelengths. In a magnet one shift for all transitions is crude, and those within an ion's own shell, which colour many such crystals, are missing. r²SCAN+U misplaces the f levels of La, so the transitions from or to them are unreliable.", "The remaining notes are on the crystal's structure and ground state.", "The crystal's relaxation began in space group C2/c with 50 atoms in the primitive cell, and didn't keep that symmetry."]}, "run_times": {"this_property": ["HSE06 single point with band energies (50 atoms, 16 k-points, bands at 7 k-points, spin-polarised): 12 min on 32 vCPUs (Intel Xeon).", "r²SCAN+U single point with independent-particle optics (50 atoms, 80 k-points, 20-point k-mesh for the optics, 522 bands, k·p interpolation between the k-points, spin-polarised): 4.9 min on 16 vCPUs (AMD EPYC).", "r²SCAN+U single point with independent-particle optics (50 atoms, 80 k-points, 1 k-point for the optics, 218 empty bands, spin-polarised): 12 min on 16 vCPUs (AMD EPYC).", "Together these used 11 vCPU-hours."]}}